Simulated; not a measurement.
{"formula": "La2NiInO6", "space_group": "P2_1/c", "property": "magnetic ordering temperature, exchange couplings and magnons", "method": {"name": "r²SCAN+U (U = 2.4 eV on Ni) fit to collinear orders' energies, with a classical Monte Carlo", "program": "The DFT code and UppASD 6.0.2", "known_error": "On oxides and fluorides with a U it was mostly too low, and came within a quarter of the measured ordering temperature for 7 of 9 in our first test but only 1 of 11 in a second, where it gave 0.1 to 2 times the measured one, and it was far too high for a ferromagnetic iodide."}, "notes": ["The couplings are from the energies of collinear orders, with the relaxed crystal held. 17 runs were made, in cells of up to 40 atoms. The k-meshes have 36 to 72 points.", "The Curie–Weiss temperature is much rougher than an ordering temperature, and can have the wrong sign where couplings compete.", "A coupling's neighbours are the number of such pairs that an atom of its first site has, on average.", "With the same couplings, quantum spins S would have mean-field and Curie–Weiss temperatures (S + 1)/S times as large as these classical ones.", "With a U the couplings and magnons may still be too strong. Classical spins order too low, which can hide that in the temperature.", "The remaining notes are on the crystal's structure and ground state.", "In our tests on oxides, the gap in r²SCAN with a U missed measured ones by 0.5 eV on average, and was about as often too wide as too narrow.", "r²SCAN+U can choose the wrong magnetic order, or give one to a crystal that really has none."], "values": {"curie_temperature_K": 41, "mean_field_temperature_K": 51, "curie_weiss_temperature_K": 51, "model_keeps_the_order": true, "magnon_bandwidth_meV": 42, "spin_wave_stiffness_meV_Å2": 146, "exchange_stiffness_pJ_per_m": 0.46, "mean_spins_with_what_they_induce_μB": {"Ni": 1.0}, "chief_couplings": [{"pair": "Ni–Ni", "distance_Å": 5.58, "neighbours": 2, "J_meV": 0.7}, {"pair": "Ni–Ni", "distance_Å": 5.58, "neighbours": 2, "J_meV": 0.29}, {"pair": "Ni–Ni", "distance_Å": 5.63, "neighbours": 4, "J_meV": 1.44}, {"pair": "Ni–Ni", "distance_Å": 5.79, "neighbours": 4, "J_meV": 1.17}, {"pair": "Ni–Ni", "distance_Å": 7.9, "neighbours": 2, "J_meV": 0.17}, {"pair": "Ni–Ni", "distance_Å": 8.25, "neighbours": 2, "J_meV": 0.26}]}, "structure": {"cell": {"a": 5.577, "b": 5.589, "c": 9.772, "beta": 122.52}, "sites": [["La", "4e", 0.2329, 0.0387, 0.7455], ["Ni", "2a", 0, 0, 0], ["In", "2d", 0.5, 0, 0.5], ["O", "4e", 0.1466, 0.2263, 0.4501], ["O", "4e", 0.2161, 0.7014, 0.4471], ["O", "4e", 0.3424, 0.0218, 0.2501]], "relaxed_in": "r²SCAN+U (U = 2.4 eV on Ni)", "starting_structure": "a calculated one from the Alexandria database"}, "ground_state": {"method": "r²SCAN+U", "program": "dft", "energy_above_hull_meV_per_atom": 52, "magnetic_order": "ferromagnetic"}, "notes_on_the_results": {"notes": ["They are fitted to E = −Σ J e·e over pairs of unit vectors, so a positive J favours parallel spins. There are 6 couplings, out to 8.2 Å, which take in those of longer bonds. The fit has no separate term for one bond within that reach, at 7.90 Å, so its coupling is either missing or taken in by others. The fit misses the energies by 0.10 meV per spin, where those energies span 11 meV per spin.", "All of one atom's couplings add up to: Ni +13.3 meV.", "In the model this order is stable against every small turn, so no spiral, canting or other order lies lower.", "The magnons are from linear spin-wave theory without anisotropy. Their stiffness is the geometric mean of three principal values that run from 110 to 210 meV Å².", "The remaining notes are on the crystal's structure and ground state.", "The gap depends on the magnetic order: on the k-points of the final runs in r²SCAN+U, an order with opposed spins at +6.0 meV per Ni has a gap about 0.4 eV wider than the given order's."]}, "run_times": {"this_property": ["r²SCAN+U single point, 17 runs (spin-polarised): from 11 s (20 atoms, 72 k-points) to 34 s (40 atoms, 54 k-points) on 16 vCPUs (AMD EPYC), summing to 6.6 min.", "UppASD, classical Heisenberg Monte Carlo temperature scan with the model's ground state and spin waves (2 spins and 16 couplings per cell, supercells of some thousands of spins): 20 s on 16 vCPUs (AMD EPYC).", "Together these used 1.9 vCPU-hours."]}}